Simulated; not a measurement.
{"formula": "VAgAu4", "space_group": "Pmmm", "property": "Bader charges", "method": {"name": "r²SCAN, with Bader's analysis of the density", "program": "our DFT code", "known_error": "In our tests on over 100 crystals, our DFT code's and VASP's mean charges of an element differed by 0.01 e in the median, and by about 0.3 e at most, in perchlorates, where our DFT code's match a calculation with all the electrons."}, "notes": ["Sites are numbered by element in the order of the structure's list, and are given only where an element's atoms differ by 0.05 e or more.", "A Bader charge is not an oxidation state: in a salt it's usually smaller, and in an alloy it also counts how the atoms share the space.", "Our own script averages the atoms' charges, and gives any maximum of the density on a bond between two like atoms of a non-metal or metalloid to those atoms.", "Electrons between the atoms, as in an electride, count as an atom's unless the density has a maximum there.", "The values leave out spin–orbit coupling.", "The remaining notes are on the crystal's structure and ground state.", "r²SCAN can give a metal moments that are too large, or that the real one lacks, and can choose the wrong order."], "structure": {"cell": {"a": 3.06, "b": 3.779, "c": 8.878}, "sites": [["V", "1a", 0, 0, 0], ["Ag", "1h", 0.5, 0.5, 0.5], ["Au", "2q", 0, 0, 0.3299], ["Au", "2t", 0.5, 0.5, 0.1581]], "relaxed_in": "r²SCAN", "starting_structure": "a calculated one from the Alexandria database"}, "values": {"mean_charges_e": {"V": 1.23, "Ag": 0.25, "Au": -0.37}, "charges_of_unlike_sites_e": {"Au1": -0.23, "Au2": -0.51}, "mean_basin_volumes_Å3": {"V": 10.8, "Ag": 15.5, "Au": 19.1}}, "ground_state": {"method": "r²SCAN", "program": "our DFT code", "energy_above_hull_meV_per_atom": 30, "magnetic_order": "antiferromagnetic"}, "run_times": {"this_property": ["Our DFT code, r²SCAN single point with Bader charges (12 atoms, 500 k-points, spin-polarised): 34 s on 16 vCPUs (AMD EPYC)."]}}